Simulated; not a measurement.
{"series": "As on Te in ZnTe", "what_changes": "the dopant's concentration, and with it the shape of its ordered array", "about": "These values are gathered from the members' own records, and the series may have further members that aren't given here. A pair of members is compared in the methods that have both. The methods disagree on it if two put it in opposite orders, each by more than any stated margin, and it's otherwise too close to tell if one is within that margin. Signs are counted likewise. A percentage is null where the mean size is within the margin. Agreement between methods doesn't show that they're right.", "quantities": [{"quantity": "free electrons for each dopant, with holes negative", "methods_and_checks": ["Plane-wave PAW calculations in VASP 6.6.1 (our patched build) of ordered supercells with the undoped lattice, on r²SCAN's structures (with rVV10 in a layered host), with no spin–orbit coupling. Our own script unfolds their bands onto the host's."], "members": [{"member": "1.56% of the Te sites (2.8×10²⁰ cm⁻³)", "r²SCAN": -1.0, "TASK": -1.0, "LAK": -1.0}, {"member": "3.12% of the Te sites (5.6×10²⁰ cm⁻³)", "r²SCAN": -1.0, "TASK": -1.0, "LAK": -1.0}, {"member": "6.25% of the Te sites (1.1×10²¹ cm⁻³)", "HSE06": -1.0, "r²SCAN": -1.0, "TASK": -1.0, "LAK": -1.0}], "agreement": {"margin": 0.15, "all methods": {"on_each_member's_sign": {"agree": 3, "disagree": 0}, "on_each_pair's_order": {"agree": 0, "disagree": 0, "too_close_to_tell": 3}}, "TASK against r²SCAN": {"on_each_member's_sign": {"agree": 3, "disagree": 0}, "on_each_pair's_order": {"agree": 0, "disagree": 0, "too_close_to_tell": 3}, "mean_difference": 0.0, "mean_absolute_difference_as_percent_of_the_mean_size": 0.0, "mean_absolute_difference_in_changes_between_members_as_percent_of_their_mean_size": null}, "LAK against r²SCAN": {"on_each_member's_sign": {"agree": 3, "disagree": 0}, "on_each_pair's_order": {"agree": 0, "disagree": 0, "too_close_to_tell": 3}, "mean_difference": 0.0, "mean_absolute_difference_as_percent_of_the_mean_size": 0.0, "mean_absolute_difference_in_changes_between_members_as_percent_of_their_mean_size": null}}}, {"quantity": "the change in the gap between the host's band edges, at the undoped lattice, in eV", "methods_and_checks": ["Plane-wave PAW calculations in VASP 6.6.1 (our patched build) of ordered supercells with the undoped lattice, on r²SCAN's structures (with rVV10 in a layered host), with no spin–orbit coupling. Our own script unfolds their bands onto the host's. None of these functionals has the carriers' dynamical screening, which narrows a real doped crystal's gap, and only the hybrid has part of their exchange. The gap's narrowing by carriers missed our check: for Si in β-Ga₂O₃ and Zn in GaAs, HSE06 gave only about 12% of that inferred from measurements, and the meta-GGAs about 5%. For 11 isovalent dopants in tetrahedral hosts and In₂O₃, HSE06's change of gap, with the lattice free, always had the measured sign, and a median error of 0.02 eV, or 18% (15 to 34% in the meta-GGAs). It missed our check on the differences between one host's dopants. The array's shape matters. For 147 dopants in two shapes of cell, scaled to one concentration, r²SCAN's change of gap differed by a median of 0.012 eV (28% of it), and for one in ten by over 0.04 eV, or more than its own size. The edges are the host's own, at Γ and at Γ, and each is the mean of any states that the dopant splits, at one k-point of the cell. Its own states, a split-off one or another valley may lie further into the gap."], "members": [{"member": "1.56% of the Te sites (2.8×10²⁰ cm⁻³)", "r²SCAN": -0.04, "TASK": -0.043, "LAK": -0.041}, {"member": "3.12% of the Te sites (5.6×10²⁰ cm⁻³)", "r²SCAN": -0.056, "TASK": -0.07, "LAK": -0.059}, {"member": "6.25% of the Te sites (1.1×10²¹ cm⁻³)", "HSE06": -0.128, "r²SCAN": -0.095, "TASK": -0.091, "LAK": -0.1}], "agreement": {"margin": 0.01, "all methods": {"on_each_member's_sign": {"agree": 3, "disagree": 0}, "on_each_pair's_order": {"agree": 3, "disagree": 0}}, "TASK against r²SCAN": {"on_each_member's_sign": {"agree": 3, "disagree": 0}, "on_each_pair's_order": {"agree": 3, "disagree": 0}, "mean_difference": -0.00433, "mean_absolute_difference_as_percent_of_the_mean_size": 11.0, "mean_absolute_difference_in_changes_between_members_as_percent_of_their_mean_size": 32.7}, "LAK against r²SCAN": {"on_each_member's_sign": {"agree": 3, "disagree": 0}, "on_each_pair's_order": {"agree": 3, "disagree": 0}, "mean_difference": -0.003, "mean_absolute_difference_as_percent_of_the_mean_size": 4.7, "mean_absolute_difference_in_changes_between_members_as_percent_of_their_mean_size": 7.3}}}, {"quantity": "the change in the gap once the lattice is free, in eV", "methods_and_checks": ["Plane-wave PAW calculations in VASP 6.6.1 (our patched build) of ordered supercells with the undoped lattice, on r²SCAN's structures (with rVV10 in a layered host), with no spin–orbit coupling. Our own script unfolds their bands onto the host's. None of these functionals has the carriers' dynamical screening, which narrows a real doped crystal's gap, and only the hybrid has part of their exchange. The gap's narrowing by carriers missed our check: for Si in β-Ga₂O₃ and Zn in GaAs, HSE06 gave only about 12% of that inferred from measurements, and the meta-GGAs about 5%. For 11 isovalent dopants in tetrahedral hosts and In₂O₃, HSE06's change of gap, with the lattice free, always had the measured sign, and a median error of 0.02 eV, or 18% (15 to 34% in the meta-GGAs). It missed our check on the differences between one host's dopants. The array's shape matters. For 147 dopants in two shapes of cell, scaled to one concentration, r²SCAN's change of gap differed by a median of 0.012 eV (28% of it), and for one in ten by over 0.04 eV, or more than its own size. The edges are the host's own, at Γ and at Γ, and each is the mean of any states that the dopant splits, at one k-point of the cell. Its own states, a split-off one or another valley may lie further into the gap. To that is added the undoped host's change of gap, in r²SCAN, under the strain that would free the doped cell."], "members": [{"member": "1.56% of the Te sites (2.8×10²⁰ cm⁻³)", "r²SCAN": -0.018, "TASK": -0.022, "LAK": -0.02}, {"member": "3.12% of the Te sites (5.6×10²⁰ cm⁻³)", "r²SCAN": -0.014, "TASK": -0.028, "LAK": -0.017}, {"member": "6.25% of the Te sites (1.1×10²¹ cm⁻³)", "HSE06": -0.044, "r²SCAN": -0.011, "TASK": -0.007, "LAK": -0.015}], "agreement": {"margin": 0.01, "all methods": {"on_each_member's_sign": {"agree": 2, "disagree": 0, "too_close_to_tell": 1}, "on_each_pair's_order": {"agree": 0, "disagree": 0, "too_close_to_tell": 3}}, "TASK against r²SCAN": {"on_each_member's_sign": {"agree": 2, "disagree": 0, "too_close_to_tell": 1}, "on_each_pair's_order": {"agree": 0, "disagree": 0, "too_close_to_tell": 3}, "mean_difference": -0.00467, "mean_absolute_difference_as_percent_of_the_mean_size": 51.2, "mean_absolute_difference_in_changes_between_members_as_percent_of_their_mean_size": null}, "LAK against r²SCAN": {"on_each_member's_sign": {"agree": 3, "disagree": 0}, "on_each_pair's_order": {"agree": 0, "disagree": 0, "too_close_to_tell": 3}, "mean_difference": -0.003, "mean_absolute_difference_as_percent_of_the_mean_size": 20.9, "mean_absolute_difference_in_changes_between_members_as_percent_of_their_mean_size": null}}}, {"quantity": "the Fermi level's depth into the valence band, in eV", "methods_and_checks": ["Plane-wave PAW calculations in VASP 6.6.1 (our patched build) of ordered supercells with the undoped lattice, on r²SCAN's structures (with rVV10 in a layered host), with no spin–orbit coupling. Our own script unfolds their bands onto the host's. The rise of the absorption edge, or of the Fermi level over the valence edge, missed our check: for 10 donors in oxides and GaN, HSE06's was always above the measured one, by a median of 0.24 eV, or 82%, and the meta-GGAs' by 0.23 to 0.29 eV. It had the right order in 39 of the 41 pairs of one lab's samples that differ by over 0.05 eV. Between two shapes of cell, for 120 donors and acceptors in r²SCAN, the dopant's effect on the Fermi level differed by a median of 0.006 eV (2% of its depth), and for one in ten by over 0.04 eV (9%). Its effect on the mass differed by under 4% of the mass for nine in ten."], "members": [{"member": "1.56% of the Te sites (2.8×10²⁰ cm⁻³)", "r²SCAN": 0.098, "TASK": 0.1, "LAK": 0.098}, {"member": "3.12% of the Te sites (5.6×10²⁰ cm⁻³)", "r²SCAN": 0.153, "TASK": 0.156, "LAK": 0.153}, {"member": "6.25% of the Te sites (1.1×10²¹ cm⁻³)", "HSE06": 0.24, "r²SCAN": 0.231, "TASK": 0.235, "LAK": 0.232}], "agreement": {"margin": 0.03, "all methods": {"on_each_member's_sign": {"agree": 3, "disagree": 0}, "on_each_pair's_order": {"agree": 3, "disagree": 0}}, "TASK against r²SCAN": {"on_each_member's_sign": {"agree": 3, "disagree": 0}, "on_each_pair's_order": {"agree": 3, "disagree": 0}, "mean_difference": 0.003, "mean_absolute_difference_as_percent_of_the_mean_size": 1.9, "mean_absolute_difference_in_changes_between_members_as_percent_of_their_mean_size": 1.5}, "LAK against r²SCAN": {"on_each_member's_sign": {"agree": 3, "disagree": 0}, "on_each_pair's_order": {"agree": 3, "disagree": 0}, "mean_difference": 0.000333, "mean_absolute_difference_as_percent_of_the_mean_size": 0.2, "mean_absolute_difference_in_changes_between_members_as_percent_of_their_mean_size": 0.8}}}, {"quantity": "the holes' optical mass, in free electron masses", "methods_and_checks": ["Plane-wave PAW calculations in VASP 6.6.1 (our patched build) of ordered supercells with the undoped lattice, on r²SCAN's structures (with rVV10 in a layered host), with no spin–orbit coupling. Our own script unfolds their bands onto the host's. The masses missed our check against measured plasma energies: for 10 pairs of host and dopant, HSE06's median error was 32%, and the meta-GGAs' 19 to 34%. In HSE06, Mo in In₂O₃ got no mass, and counts as a miss. P in Ge was within 1%, Sn in In₂O₃ about 10% too light, C in GaAs 45% too heavy, and Nb in SrTiO₃ 65% too light. Two labs' masses for Al in ZnO themselves differ by a factor of 1.8. Between two shapes of cell, for 120 donors and acceptors in r²SCAN, the dopant's effect on the Fermi level differed by a median of 0.006 eV (2% of its depth), and for one in ten by over 0.04 eV (9%). Its effect on the mass differed by under 4% of the mass for nine in ten."], "members": [{"member": "1.56% of the Te sites (2.8×10²⁰ cm⁻³)", "r²SCAN": 0.517, "TASK": 0.521, "LAK": 0.527}, {"member": "3.12% of the Te sites (5.6×10²⁰ cm⁻³)", "r²SCAN": 0.521, "TASK": 0.518, "LAK": 0.527}, {"member": "6.25% of the Te sites (1.1×10²¹ cm⁻³)", "HSE06": 0.523, "r²SCAN": 0.538, "TASK": 0.535, "LAK": 0.545}], "agreement": {"margin": 0.04, "all methods": {"on_each_member's_sign": {"agree": 3, "disagree": 0}, "on_each_pair's_order": {"agree": 0, "disagree": 0, "too_close_to_tell": 3}}, "TASK against r²SCAN": {"on_each_member's_sign": {"agree": 3, "disagree": 0}, "on_each_pair's_order": {"agree": 0, "disagree": 0, "too_close_to_tell": 3}, "mean_difference": -0.000667, "mean_absolute_difference_as_percent_of_the_mean_size": 0.6, "mean_absolute_difference_in_changes_between_members_as_percent_of_their_mean_size": null}, "LAK against r²SCAN": {"on_each_member's_sign": {"agree": 3, "disagree": 0}, "on_each_pair's_order": {"agree": 0, "disagree": 0, "too_close_to_tell": 3}, "mean_difference": 0.00767, "mean_absolute_difference_as_percent_of_the_mean_size": 1.5, "mean_absolute_difference_in_changes_between_members_as_percent_of_their_mean_size": null}}}, {"quantity": "the holes' optical mass over that of the undoped host's rigid bands with as many, less one, in %", "methods_and_checks": ["Plane-wave PAW calculations in VASP 6.6.1 (our patched build) of ordered supercells with the undoped lattice, on r²SCAN's structures (with rVV10 in a layered host), with no spin–orbit coupling. Our own script unfolds their bands onto the host's. Between two shapes of cell, for 120 donors and acceptors in r²SCAN, the dopant's effect on the Fermi level differed by a median of 0.006 eV (2% of its depth), and for one in ten by over 0.04 eV (9%). Its effect on the mass differed by under 4% of the mass for nine in ten."], "members": [{"member": "1.56% of the Te sites (2.8×10²⁰ cm⁻³)", "r²SCAN": 4.0, "TASK": 5.0, "LAK": 4.0}, {"member": "3.12% of the Te sites (5.6×10²⁰ cm⁻³)", "r²SCAN": 1.0, "TASK": 2.0, "LAK": 2.0}, {"member": "6.25% of the Te sites (1.1×10²¹ cm⁻³)", "HSE06": -1.0, "r²SCAN": 0.0, "TASK": 1.0, "LAK": 1.0}], "agreement": {"margin": 8.0, "all methods": {"on_each_member's_sign": {"agree": 0, "disagree": 0, "too_close_to_tell": 3}, "on_each_pair's_order": {"agree": 0, "disagree": 0, "too_close_to_tell": 3}}, "TASK against r²SCAN": {"on_each_member's_sign": {"agree": 0, "disagree": 0, "too_close_to_tell": 3}, "on_each_pair's_order": {"agree": 0, "disagree": 0, "too_close_to_tell": 3}, "mean_difference": 1.0, "mean_absolute_difference_as_percent_of_the_mean_size": null, "mean_absolute_difference_in_changes_between_members_as_percent_of_their_mean_size": null}, "LAK against r²SCAN": {"on_each_member's_sign": {"agree": 0, "disagree": 0, "too_close_to_tell": 3}, "on_each_pair's_order": {"agree": 0, "disagree": 0, "too_close_to_tell": 3}, "mean_difference": 0.667, "mean_absolute_difference_as_percent_of_the_mean_size": null, "mean_absolute_difference_in_changes_between_members_as_percent_of_their_mean_size": null}}}, {"quantity": "the rise of the vertical absorption edge with holes, at the undoped lattice, in eV", "methods_and_checks": ["Plane-wave PAW calculations in VASP 6.6.1 (our patched build) of ordered supercells with the undoped lattice, on r²SCAN's structures (with rVV10 in a layered host), with no spin–orbit coupling. Our own script unfolds their bands onto the host's. None of these functionals has the carriers' dynamical screening, which narrows a real doped crystal's gap, and only the hybrid has part of their exchange. The rise of the absorption edge, or of the Fermi level over the valence edge, missed our check: for 10 donors in oxides and GaN, HSE06's was always above the measured one, by a median of 0.24 eV, or 82%, and the meta-GGAs' by 0.23 to 0.29 eV. It had the right order in 39 of the 41 pairs of one lab's samples that differ by over 0.05 eV."], "members": [{"member": "1.56% of the Te sites (2.8×10²⁰ cm⁻³)", "r²SCAN": 0.136, "TASK": 0.129, "LAK": 0.134}, {"member": "3.12% of the Te sites (5.6×10²⁰ cm⁻³)", "r²SCAN": 0.218, "TASK": 0.198, "LAK": 0.214}, {"member": "6.25% of the Te sites (1.1×10²¹ cm⁻³)", "HSE06": 0.301, "r²SCAN": 0.322, "TASK": 0.316, "LAK": 0.316}], "agreement": {"margin": 0.03, "all methods": {"on_each_member's_sign": {"agree": 3, "disagree": 0}, "on_each_pair's_order": {"agree": 3, "disagree": 0}}, "TASK against r²SCAN": {"on_each_member's_sign": {"agree": 3, "disagree": 0}, "on_each_pair's_order": {"agree": 3, "disagree": 0}, "mean_difference": -0.011, "mean_absolute_difference_as_percent_of_the_mean_size": 4.9, "mean_absolute_difference_in_changes_between_members_as_percent_of_their_mean_size": 7.5}, "LAK against r²SCAN": {"on_each_member's_sign": {"agree": 3, "disagree": 0}, "on_each_pair's_order": {"agree": 3, "disagree": 0}, "mean_difference": -0.004, "mean_absolute_difference_as_percent_of_the_mean_size": 1.8, "mean_absolute_difference_in_changes_between_members_as_percent_of_their_mean_size": 2.2}}}, {"quantity": "the lattice's mean linear strain over the dopants' density, in Å³", "methods_and_checks": ["r²SCAN in VASP 6.6.1 (our patched build): the stress of an ordered supercell, relaxed at the undoped lattice, over the host's stiffness. Against measured lattices, for 17 dopants in Si, Ge, diamond, GaAs, GaSb and two oxides, the median error in the strain over the dopants' density was 0.25 Å³, or 9%, with every sign right, which passed our check. In those oxides, Nb's in SrTiO₃ was 1% too large, and Sn's in In₂O₃ 37% too small. It has no layered host."], "members": [{"member": "1.56% of the Te sites (2.8×10²⁰ cm⁻³)", "r²SCAN": -5.01}, {"member": "3.12% of the Te sites (5.6×10²⁰ cm⁻³)", "r²SCAN": -4.91}, {"member": "6.25% of the Te sites (1.1×10²¹ cm⁻³)", "r²SCAN": -4.93}]}]}